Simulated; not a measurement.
{"formula": "InGeS3", "space_group": "P-31m", "property": "Seebeck coefficient against doping and temperature", "of": {"carriers": "electrons"}, "method": {"name": "Boltzmann equation at a constant relaxation time, on r²SCAN's bands with spin–orbit coupling and without rVV10", "program": "The DFT code and BoltzTraP2 26.3.1"}, "notes": ["BoltzTraP2 interpolated the bands from 188 k-points that symmetry leaves distinct, and misses further points near the edges by about 2 meV.", "Each mass is that of one parabolic band with as many electrons and the same conductivity or Seebeck coefficient.", "The values without an axis are for grains of all orientations side by side.", "While one sign of carrier conducts, the coefficient depends on how the relaxation time changes with energy, and not on its length. The second set of values has scattering in proportion to the density of states, which in doped crystals missed measurements by more, nearly always falling short, and sometimes had the wrong sign.", "Doping only moves the Fermi level in the static crystal's bands, which is crude at 10²¹ per cm³. Phonon drag and polarons are left out, and whether the crystal can be so doped or so heated isn't calculated.", "The remaining notes are on the crystal's structure and ground state.", "The gap in r²SCAN+rVV10 is typically 20 to 30% too narrow, by our tests."], "caution": "Some of these results are doubtful; see the notes after them.", "structure": {"cell": {"a": 6.298, "c": 6.549}, "sites": [["In", "2c", "1/3", "2/3", 0], ["Ge", "2e", 0, 0, 0.1782], ["S", "6k", 0.3433, 0, 0.2581]], "relaxed_in": "r²SCAN+rVV10", "starting_structure": "a calculated one from the Alexandria database"}, "values": {"net_doping_per_cm3": [1e+18, 1e+19, 1e+20, 1e+21], "seebeck_coefficient_microvolt_per_K": {"300 K": [-295, -122, -33, null], "600 K": [-386, -198, -66, null], "900 K": [-443, -251, -100, null]}, "seebeck_coefficient_with_scattering_by_density_of_states_microvolt_per_K": {"300 K": [-245, -84, -14, null], "600 K": [-332, -148, -29, null], "900 K": [-384, -193, -45, null]}, "seebeck_coefficient_by_axis_microvolt_per_K": {"a": {"300 K": [-295, -122, -34, null], "600 K": [-387, -199, -67, null], "900 K": [-444, -252, -100, null]}, "c": {"300 K": [-295, -122, -32, null], "600 K": [-385, -197, -63, null], "900 K": [-441, -249, -99, null]}}, "conductivity_over_relaxation_time_1e18_per_ohm_m_s": {"300 K": [0.13, 1.2, 10, null], "600 K": [0.12, 1.2, 9.8, null], "900 K": [0.11, 1.1, 9.4, null]}, "conductivity_over_relaxation_time_by_axis_1e18_per_ohm_m_s": {"a": {"300 K": [0.14, 1.4, 11, null], "600 K": [0.14, 1.3, 11, null], "900 K": [0.13, 1.2, 11, null]}, "c": {"300 K": [0.099, 0.96, 7.4, null], "600 K": [0.093, 0.9, 7.2, null], "900 K": [0.086, 0.84, 6.9, null]}}, "undoped_seebeck_coefficient_microvolt_per_K": {"900 K": -554}, "undoped_seebeck_coefficient_with_scattering_by_density_of_states_microvolt_per_K": {"900 K": -789}, "undoped_seebeck_coefficient_by_axis_microvolt_per_K": {"a": {"900 K": -655}, "c": {"900 K": -313}}, "undoped_conductivity_over_relaxation_time_1e18_per_ohm_m_s": {"900 K": 0.0011}, "undoped_conductivity_over_relaxation_time_by_axis_1e18_per_ohm_m_s": {"a": {"900 K": 0.0011}, "c": {"900 K": 0.00096}}, "undoped_carriers_of_each_sign_per_cm3": {"900 K": 8100000000000000.0}, "fermi_level_above_the_conduction_band_bottom_eV": {"300 K": [-0.02, 0.07, 0.32, null], "600 K": [-0.1, 0.04, 0.31, null], "900 K": [-0.2, -0.01, 0.29, null]}, "conductivity_mass_in_electron_masses": {"300 K": [0.22, 0.23, 0.28, null], "600 K": [0.23, 0.24, 0.29, null], "900 K": [0.25, 0.25, 0.3, null]}, "seebeck_mass_in_electron_masses": {"300 K": [0.21, 0.21, 0.24, null], "600 K": [0.22, 0.22, 0.24, null], "900 K": [0.23, 0.23, 0.26, null]}, "highest_power_factor_over_relaxation_time_1e10_W_per_m_K2_s": {"300 K": 1.9, "600 K": 5.1, "900 K": 11}, "doping_at_that_power_factor_per_cm3": {"300 K": 8e+18, "600 K": 3e+19, "900 K": 3e+20}, "seebeck_coefficient_at_that_power_factor_microvolt_per_K": {"300 K": -134, "600 K": -134, "900 K": -75}, "with_a_coefficient_of_at_least_100_microvolt_per_K": {"highest_power_factor_over_relaxation_time_1e10_W_per_m_K2_s": {"900 K": 9.5}, "doping_at_that_power_factor_per_cm3": {"900 K": 6e+19}, "seebeck_coefficient_at_that_power_factor_microvolt_per_K": {"900 K": -125}}, "gap_of_these_bands_eV": 1.47}, "ground_state": {"method": "r²SCAN+rVV10", "program": "dft", "energy_above_hull_meV_per_atom": 6, "magnetic_order": "none"}, "notes_on_the_results": {"notes": ["The bands have a gap of 1.47 eV, against a gap of 1.47 eV without spin–orbit coupling.", "Within 0.3 eV of their bottom, the conduction bands have minima at Γ (one valley).", "The undoped values hang on the gap, and the coefficient above all on the assumption that electrons and holes have the same relaxation time. At 900 K they hold only for a perfect crystal, since a real one's defects can outnumber so few carriers. At 900 K the coefficient can be tens of μV/K off, since the sums count no state over 18 kT from the Fermi level. At 300 and 600 K the gap is too wide for the sums to give them.", "A null Seebeck coefficient at one doping is where the Fermi level would lie over 0.5 eV beyond the gap, which wasn't calculated.", "The highest power factor is sought among the dopings of 10¹⁷ to 10²¹ per cm³ that give the coefficient the carriers' own sign, and leave the Fermi level within 0.5 eV of the gap. At 900 K it is still rising at one of those limits. At 900 K its coefficient is under 100 μV/K in size, so the carriers' own conduction of heat would leave a poor thermoelectric.", "The remaining notes are on the crystal's structure and ground state.", "The crystal lies 6 meV per atom above another structure of this formula, one from our own calculations in space group R-3."], "on_the_method": {"known_error": "In our only tests with gaps over 1 eV in r²SCAN, on three oxides and TiCoSb, whose gaps reach 2.2 eV, it fell short of all 14 measured coefficients, typically by a third."}}, "run_times": {"this_property": ["r²SCAN single point, 2 runs (10 atoms): 7 s (4×4×4 k-mesh) and 10 s (192 k-points) on 4 vCPUs (AMD EPYC).", "r²SCAN single point with band energies, 2 runs (10 atoms, 4×4×4 k-mesh): 9 s (bands at 15 k-points) and 14 s (bands at 63 k-points) on 4 vCPUs (AMD EPYC).", "r²SCAN+SOC single point with band energies, 3 runs (10 atoms, 4×4×4 k-mesh): from 10 s (bands at 33 k-points) to 22 s (bands at 120 k-points) on 16 vCPUs (AMD EPYC), summing to 48 s.", "BoltzTraP2, band interpolation and Boltzmann transport (10 atoms, 8 bands, 188 irreducible k-points): 5 s on 4 vCPUs (AMD EPYC).", "BoltzTraP2, band interpolation and search for valleys (10 atoms, 8 bands, 188 irreducible k-points): 2 s on 4 vCPUs (AMD EPYC).", "Together these used 16 vCPU-minutes."]}}